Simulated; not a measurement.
{"formula": "RbBiGeS4", "space_group": "P2_1/c", "property": "the gap and the moments in a hybrid functional", "method": {"name": "a hybrid functional, starting from the crystal as relaxed in r²SCAN+rVV10", "program": "dft", "settings": {"hybrid": "B3LYP"}, "run_in": "B3LYP", "as_run": ["The DFT code calculated the crystal as relaxed in r²SCAN+rVV10, with no atom moved, in B3LYP, which has 20% exact exchange at every range, with parameters fitted to molecules."], "in_general": "Bands and any moments are made self-consistent in the hybrid from the ground state's magnetic order, with atoms held and without spin–orbit coupling. The less a crystal screens, the more exact exchange it needs. In our tests against 125 nonmagnetic solids' measured gaps, HSE06 was mostly nearer where PBE0 gave under 5 eV, which averaged 0.5 too wide. PBE0 was nearer above. Beyond 6.5 eV both fell short. The DFT code gives the levels and the moments, and our own scripts find the band edges among them.", "caveats": ["Spin–orbit coupling, which is left out, may narrow this gap. In our tests on 266 insulators with bismuth, pooled over methods from PBE and r²SCAN to hybrids and G₀W₀, it took 0.45 eV off the gap in the median, and up to 1.7."]}, "notes": ["The DFT code calculated the crystal as relaxed in r²SCAN+rVV10, with no atom moved, in B3LYP, which has 20% exact exchange at every range, with parameters fitted to molecules."], "values": {"band_gap_by_B3LYP_in_eV": 2.99}, "structure": {"cell": {"a": 6.57, "b": 6.784, "c": 17.804, "beta": 108.32}, "sites": [["Rb", "4e", 0.225, 0.2505, 0.466], ["Bi", "4e", 0.2626, 0.2052, 0.2205], ["Ge", "4e", 0.2936, 0.7306, 0.8413], ["S", "4e", 0.0859, 0.7527, 0.4167], ["S", "4e", 0.0858, 0.6734, 0.7174], ["S", "4e", 0.4735, 0.5124, 0.1355], ["S", "4e", 0.5025, 0.0037, 0.1445]], "relaxed_in": "r²SCAN+rVV10", "starting_structure": "a measured one from the Crystallography Open Database"}, "notes_on_the_results": {"notes": ["Band gap (B3LYP): 2.99 eV, indirect, from a point near k = (0.21, 0.17, −0.46) to the zone-boundary point k = (0.5, 0, 0). The least direct gap is 3.10 eV, at the zone-boundary point k = (0.5, 0, 0). Spin–orbit coupling, which is left out, may narrow this gap. In our tests on 266 insulators with bismuth, pooled over methods from PBE and r²SCAN to hybrids and G₀W₀, it took 0.45 eV off the gap in the median, and up to 1.7. r²SCAN+rVV10's own gap is 2.11 eV, and its least direct gap is 2.21 eV. Here k is in the reciprocal axes of the conventional cell."]}, "run_times": {"this_calculation": ["B3LYP single point with band energies (28 atoms, 18 k-points, bands at 7 k-points): 47 s on 32 vCPUs (AMD EPYC)."]}}